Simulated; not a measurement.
{"formula": "BaAu4Al8Ge", "space_group": "P4mm", "property": "optical response and colour of a metal", "method": {"name": "r²SCAN", "program": "dft", "known_error": "In our tests on 21 metals, its reflectance near 633 nm missed the measured one by 4 percentage points in the median, but by 19 to 28 in copper, TiN and AuAl₂, and in an earlier test by 38 in VN."}, "notes": ["The spectrum is that of independent particles, without local fields or spin–orbit coupling. The free electrons' damping isn't calculated, but taken as 0.1 eV. The transitions between bands are smeared by 0.1 eV, and their lifetimes, which would smooth peaks and dips, are left out.", "A reflectance is a flat surface's at normal incidence, and the colour is that of its mirror reflection in daylight. They and ε are means over polarisations. The film is free-standing and has that mean ε, and the sunlight is AM1.5G. The sphere is far smaller than the wavelength, and a value for a range is a mean over photon energy. The dip is the lowest clear local minimum from 390 to 750 nm, and its place is only rough.", "r²SCAN puts the filled d bands of Au too high, so any transitions from them begin too low, in a true metal by some tenths of an eV.", "The lowest plasmon is taken as the first energy at which ε₁ rises through zero with an ε₂ under 2, or under 5 if that zero is sharp. The strongest peak of energy loss can lie far higher. Over 8 eV ε₁ often grazes zero, so the plasmon can be many eV wide, and another zero could have counted. Its energy hasn't been tested against measurement."], "structure": {"cell": {"a": 4.334, "c": 14.567}, "sites": [["Ba", "1a", 0, 0, 0], ["Au", "1a", 0, 0, 0.2915], ["Au", "1a", 0, 0, 0.6964], ["Au", "1b", 0.5, 0.5, 0.4948], ["Au", "1b", 0.5, 0.5, 0.894], ["Al", "2c", 0.5, 0, 0.196], ["Al", "2c", 0.5, 0, 0.3941], ["Al", "2c", 0.5, 0, 0.5967], ["Al", "2c", 0.5, 0, 0.796], ["Ge", "1b", 0.5, 0.5, 0.0884]], "relaxed_in": "r²SCAN", "starting_structure": "a calculated one, made by putting other elements into a structure from the Materials Project or the Crystallography Open Database and relaxing it with the learned potential PET-OMat"}, "values": {"unscreened_plasma_energy_of_free_electrons_eV": 4.43, "least_unscreened_plasma_energy_over_polarisations_eV": 2.03, "polarisation_of_plasmon_and_onset": "across c", "lowest_plasmon_eV": 14.17, "interband_onset_eV": null, "reflectance_percent": {"450 nm": 50, "550 nm": 38, "633 nm": 39, "650 nm": 40}, "permittivity_at_633_nm": {"ε1": 1.4, "ε2": 9.7}, "dip_in_reflectance": {"wavelength_nm": 580, "reflectance_percent": 35}, "interband_ε2": {"0.5 eV": 76, "0.75 eV": 58, "1 eV": 35, "1.25 eV": 20, "1.5 eV": 14, "2 eV": 9.4, "3 eV": 16, "5 eV": 7.1}, "colour_CIELAB": {"L*": 69, "a*": 2, "b*": -12, "C*": 12}, "sunlight_absorbed_by_an_opaque_piece_percent": 41, "daylight_through_a_10_nm_film_percent": 37, "width_of_hyperbolic_range_eV": 0.0, "absorption_of_a_small_sphere_in_water_um2_per_um3": {"400 to 700 nm": 15, "700 to 1350 nm": 7.8}, "mean_interband_ε2_from_800_to_2500_nm": 38}, "ground_state": {"method": "r²SCAN", "program": "dft", "energy_above_hull_meV_per_atom": 0, "magnetic_order": "none"}, "notes_on_the_results": {"notes": ["The free electrons' plasma energy is 4.43 eV (5.2 across c and 2.0 along c). The plasmon is given for light polarised across c, where the crystal conducts best. That polarisation's ε₁ first rises through zero at 1.81 eV, but with an ε₂ of 8.7 that is too damped to count as a plasmon. The lowest zero that is sharp, or has little loss, is the plasmon at 14.17 eV.", "Up to 8 eV, the mean ε₂ of the transitions between bands has a local peak of 20 at 2.6 eV. For light polarised across c, the ε₂ of the transitions between bands is already over 1 at 0.3 eV, the lowest energy that is looked at, so no onset is given. A clear window, in which it stays under 1 just above the plasmon, is looked for only where the plasmon lies under 5 eV.", "Between 0.5 and 5 eV, a small sphere of it in water absorbs with its most prominent peak at 1.77 eV, where its cross-section for each volume is 20 μm² per μm³ and ε is −1.1 + 8.4i for the polarisation that absorbs most. By 5 eV that cross-section has risen further, to 72. The sphere's plasmon needs ε₁ near −3.5 and a small ε₂.", "From 0.3 eV, the lowest energy that is looked at, to 0.81 eV, ε₁ is negative for one polarisation and positive for another, and that is the widest of several such stretches. But to count as hyperbolic it has to be larger in size than ε₂ in both, and no such range is 0.05 eV wide. Within that stretch it comes nearest at 0.32 eV, where ε is −200 + 176i across c and 60 + 81i along c."]}, "run_times": {"this_property": ["r²SCAN single point with independent-particle optics (14 atoms, 196 k-points, 98-point k-mesh for the optics, 148 bands, k·p interpolation between the k-points): 74 s on 4 vCPUs (AMD EPYC)."]}}